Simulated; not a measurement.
{"formula": "SrPtCuSb2", "space_group": "P4/nmm", "property": "random alloy", "of": {"alloy": "Sr(Pt1-xCux)2Sb2", "x": 0.5}, "method": {"name": "r²SCAN on a special quasirandom cell of 50 atoms, at 0 K and without the entropy of mixing", "program": "The DFT code, and icet 4.0 for the arrangement", "known_error": "We have no test on such alloys, and in our tests on eight alloys of two metals, the mixing energy missed the measured or fitted one by 17 meV per atom on average, and by 48 in Cu–Au."}, "notes": ["Neither end member was found to have moments, and the cell was calculated without spin.", "The distances are means over each shared site's 4 or 5 nearest atoms in the structure that is given, and leave out any bond that the cell has formed since.", "Pt is spread evenly over 2 kinds of site, though real atoms may prefer one.", "The formation energy is relative to fcc Sr (ferromagnetic in r²SCAN, unlike the real metal; the moments lower that metal by about 8 meV per Sr atom), fcc Cu, fcc Pt and rhombohedral Sb."], "caution": "Some of these results are doubtful; see the notes after them.", "values": {"mixing_energy_meV_per_atom": 7.2, "interaction_parameter_eV_per_shared_site": 0.072, "formation_energy_eV_per_atom": -0.668, "density_g_per_cm3": 8.55, "volume_Å3_per_atom": 22.92, "volume_above_vegards_law_percent": 0.0, "mean_lengths_of_the_given_structures_bonds_Å": {"Pt–Sb": 2.7, "Cu–Sb": 2.67}}, "structure": {"origin_choice": 2, "cell": {"a": 4.657, "c": 10.569}, "sites": [["Sr", "2c", 0.25, 0.25, 0.2415], [{"Pt": 0.5, "Cu": 0.5}, "2a", 0.75, 0.25, 0], [{"Pt": 0.5, "Cu": 0.5}, "2c", 0.25, 0.25, 0.6271], ["Sb", "2b", 0.75, 0.25, 0.5], ["Sb", "2c", 0.25, 0.25, 0.8746]], "relaxed_in": "r²SCAN", "starting_structure": "one between the relaxed SrPt2Sb2 and SrCu2Sb2, both begun in the structure of SrPt2Sb2, which is a calculated one from the Materials Cloud three-dimensional crystals database, as copied in the data set Massive Atomic Diversity"}, "ground_state": {"method": "r²SCAN", "program": "dft", "energy_above_hull_meV_per_atom": 68}, "notes_on_the_results": {"notes": ["The cell didn't keep the structure that is given, since the atoms of one kind of site moved 0.24 Å together, so its values are those of a distorted form.", "By a learned potential, SrPt2Sb2 would distort in this structure and gain 24 meV per atom. Its energy and volume leave that out, while the alloy's cell was free to distort, so the mixing energy may be too low, and the departure from Vegard's law may be the distortion's.", "By a learned potential, SrCu2Sb2 would distort in this structure and gain 3 meV per atom. Its energy and volume leave that out, while the alloy's cell was free to distort, so the mixing energy may be too low, and the departure from Vegard's law may be the distortion's.", "Among measured and predicted phases the hull is of PtSb2 (Pa-3), SrCuSb (P6_3/mmc), SrPtSb (I4_1md) and Cu, and lies 61 meV per atom below the end members in this structure, from which the mixing energy is taken.", "The mixing energy takes the end members on the cell's own k-points, and would be 7.3 meV per atom with them on their usual meshes. In our tests on small cells of metals, the k-points left errors of up to 4 meV per atom in the mixing energy.", "The structure is the supercell's average, in SrPt2Sb2's symmetry, and the atoms lie up to 0.32 Å from its sites. A learned potential took the relaxation's first steps, and DFT finished it."]}, "run_times": {"this_property": ["r²SCAN single point, 8 runs (10 atoms): from 5 s (144 k-points, light settings) to 27 s (144 k-points, spin-polarised, light settings) on 4 vCPUs (AMD EPYC), summing to 91 s.", "r²SCAN single point, 3 runs (20 atoms, 72 k-points, spin-polarised, light settings): 11 s each on 16 vCPUs (AMD EPYC), summing to 33 s.", "r²SCAN relaxation (10 atoms, 192 k-points, 4 steps): 8 s on 16 vCPUs (AMD EPYC).", "r²SCAN single point with band energies (10 atoms, 196 k-points, bands at 121 k-points): 11 s on 16 vCPUs (AMD EPYC).", "r²SCAN single point with density of states (10 atoms, 72 k-points, 576-point k-mesh for the density of states): 10 s on 4 vCPUs (AMD EPYC).", "r²SCAN+SOC single point with density of states (10 atoms, 72 k-points, 576-point k-mesh for the density of states): 22 s on 16 vCPUs (AMD EPYC).", "The learned potential PET-MAD, first guess at the structure, which DFT may not use (10 atoms): 20 s on 4 vCPUs (AMD EPYC).", "r²SCAN single point, 8 runs: from 9 s (10 atoms, 144 k-points, light settings) to 36 s (20 atoms, 72 k-points, spin-polarised, light settings) on 4 vCPUs (AMD EPYC), summing to 2.4 min.", "r²SCAN single point, 5 runs: from 16 s (20 atoms, 72 k-points, spin-polarised, light settings) to 3.2 min (50 atoms, 96 k-points) on 16 vCPUs (AMD EPYC), summing to 5.1 min.", "r²SCAN relaxation, 2 runs: 7 s (10 atoms, 192 k-points, 4 steps) and 3.6 min (50 atoms, 36 k-points, 6 steps) on 16 vCPUs (AMD EPYC).", "r²SCAN single point with band energies (10 atoms, 196 k-points, bands at 121 k-points): 13 s on 16 vCPUs (AMD EPYC).", "The learned potential PET-MAD, relaxations of the shaken end members, with the choice of their supercell (50 atoms): 63 s on 4 vCPUs (Intel Xeon).", "icet and the learned potential PET-MAD, search for a special quasirandom structure, and its relaxation to start DFT from (50 atoms): 44 s on 4 vCPUs (Intel Xeon).", "Together these used 3.1 vCPU-hours.", "Of these, the runs added for a random alloy's supercell (methods run: r²SCAN, a learned potential) used 3.0 vCPU-hours.", "A calculation may also rest on runs that weren't added for it.", "Its runs, timed or not, include those on its pure end members."]}}